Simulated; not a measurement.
{"formula": "PbBr2", "space_group": "Pnma", "property": "effective masses", "method": {"name": "r²SCAN+rVV10 without spin–orbit coupling or phonons, as the bare bands' conductivity masses, averaged over each edge's carriers at 300 K", "program": "The DFT code and BoltzTraP2 26.3.1", "known_error": "Without spin–orbit coupling, masses in compounds of Tl, Pb, Bi, Po or At can be far off, and in our tests on two lead chalcogenides were about four times the measured ones or more."}, "notes": ["A carrier's mass is the harmonic mean over directions.", "The distance to the next band is the least at one k-point, among the states within 0.1 eV of the edge.", "Spin–orbit coupling on its heavy atoms can change the masses markedly.", "Coordinates of k are in the reciprocal axes of the conventional cell.", "The remaining notes are on the crystal's structure and ground state.", "Without spin–orbit coupling, the gap in r²SCAN+rVV10 of a halide of Tl or Pb is typically about 10% too narrow.", "With spin–orbit coupling a gap in r²SCAN+rVV10 is usually too narrow, so it needn't be nearer the real one than the gap without."], "caution": "Some of these results are doubtful; see the notes after them.", "values": {"electron_mass_mₑ": 0.79, "electron_masses_by_direction_mₑ": {"along b": 0.51, "along a": 1.0, "along c": 1.1}, "electron_density_of_states_mass_mₑ": 2.0, "effective_density_of_conduction_states_at_300_K_per_cm3": 7.3e+19, "conduction_bottom_at": "near k = (0.37, 0, 0.41)", "distance_to_the_next_conduction_band_eV": 0.0, "hole_mass_mₑ": 1.9, "hole_masses_by_direction_mₑ": {"along b": 1.3, "along a": 1.9, "along c": 3.1}, "hole_density_of_states_mass_mₑ": 7.7, "effective_density_of_valence_states_at_300_K_per_cm3": 5.3e+20, "valence_top_at": "near k = (0.39, 0.45, 0.03)", "distance_to_the_next_valence_band_eV": 0.0}, "structure": {"cell": {"a": 8.004, "b": 4.725, "c": 9.58}, "sites": [["Pb", "4c", 0.2344, 0.25, 0.0895], ["Br", "4c", 0.0172, 0.25, 0.8384], ["Br", "4c", 0.1419, 0.25, 0.4206]], "relaxed_in": "r²SCAN+rVV10", "starting_structure": "a measured one from the Crystallography Open Database"}, "ground_state": {"method": "r²SCAN+rVV10", "program": "dft", "energy_above_hull_meV_per_atom": 0, "magnetic_order": "none"}, "notes_on_the_results": {"notes": ["With spin–orbit coupling the conduction bottom is at Γ, so the electrons' masses may differ from these."]}, "run_times": {"this_property": ["r²SCAN+rVV10 single point with band energies, 6 runs (12 atoms, 45 k-points): from 6 s (bands at 36 k-points) to 16 s (bands at 320 k-points) on 16 vCPUs (AMD EPYC), summing to 78 s.", "r²SCAN+rVV10 single point with band energies (12 atoms, 45 k-points, bands at 2 k-points): 8 s on 4 vCPUs (AMD EPYC).", "BoltzTraP2, band interpolation and Boltzmann transport (12 atoms, 12 bands, 706 irreducible k-points): 19 s on 4 vCPUs (AMD EPYC).", "Together these used 23 vCPU-minutes."]}}